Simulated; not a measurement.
{"formula": "PbAm2Si2S8", "space_group": "Cc", "property": "orbital make-up of the electronic states", "method": {"name": "r²SCAN, with Löwdin's projections of the states", "program": "our DFT code", "known_error": "In our tests on 61 crystals, our DFT code and VASP agreed within 0.05 eV on a centre and 1 point on a share nine times in ten, but another choice of orbitals often changes a share by 10 to 60% of itself, and typically moves a centre by 0.1 eV, or by 0.3 for an early metal's d and 0.7 for a metal's p."}, "notes": ["Our DFT code projects the states on free atoms' orbitals, made orthogonal by Löwdin's method, and our own script averages over energy, so counts and shares are approximate.", "A shell's centre is the mean energy of the middle 80% of its filled states, over all its element's atoms, and its marks are the means around their 10% and 90% points. Its count includes its share of the bonds, so a formally empty shell has one too.", "Energies are from the valence-band top, and states are counted down to −12 eV, or −17 for Pb 6s, Pb 6p, Am 6d, Si 3p and S 3p. A shell may have gaps between its marks, so its centre is a mean and needn't be a level. Weight in a distant band can pull a mark far out, and the centre too.", "In reality the 5f states of Am are much changed by spin–orbit coupling and by correlation, which are left out, so their figures are only a rough guide.", "The shares of the highest filled and the lowest empty state are means over any states that are degenerate with them. Those within 0.3 eV can differ, since a flatter band nearby can outweigh that state.", "The rest of the states lies in shells that aren't named, such as most elements' outer s, or in no orbital, as between the atoms. Most metals' empty p shells aren't projected on, so their neighbours' counts and shares take in part of that weight.", "The d shell of Am is wide enough to take in part of the neighbours' states, so its weight in the filled states can be too high.", "These states are calculated without spin–orbit coupling, which would split Pb 6p.", "The remaining notes are on the crystal's structure and ground state.", "Nearly all the compounds of Am from which the hull is built are copies of like elements' compounds, so a missing competing phase is likelier than usual.", "A partly filled 5f shell has several states in r²SCAN, and a calculation can end in one that is up to 0.1 eV per atom above the lowest, with another gap and another ranking of the magnetic orders. In our tests against measurement, r²SCAN bound trivalent americium too weakly, by about 0.8 eV for each Am atom, and tetravalent by 0.4. So it can make americium divalent where it really isn't.", "The ground state's moments on americium are the spins alone, without the orbital moments that spin–orbit coupling brings. In trivalent americium, the usual kind, the orbital moment cancels the spin, so americium may really have no moment.", "r²SCAN puts the filled 5f levels of americium too high and the empty ones too low, so the real gap may be much wider than r²SCAN's.", "r²SCAN can choose the wrong magnetic order, or give one to a crystal that really has none."], "structure": {"cell": {"a": 15.425, "b": 9.115, "c": 10.079, "beta": 118.94}, "sites": [["Pb", "4a", 0, 0.0824, 0], ["Am", "4a", 0.1637, 0.4453, 0.4859], ["Am", "4a", 0.3172, 0.0995, 0.9872], ["Si", "4a", 0.072, 0.266, 0.7154], ["Si", "4a", 0.2526, 0.2385, 0.2631], ["S", "4a", 0.0933, 0.0556, 0.8166], ["S", "4a", 0.109, 0.3299, 0.1726], ["S", "4a", 0.219, 0.3493, 0.7972], ["S", "4a", 0.2492, 0.0197, 0.1899], ["S", "4a", 0.3214, 0.2402, 0.5029], ["S", "4a", 0.3262, 0.3665, 0.1703], ["S", "4a", 0.4931, 0.0957, 0.2869], ["S", "4a", 0.4959, 0.2352, 0.975]], "relaxed_in": "r²SCAN", "starting_structure": "a guess, made by putting other elements into another crystal's structure, with its cell estimated from like compounds, by learned potentials and a fit to DFT's volumes"}, "values": {"filled_shells": {"Pb 6s": {"electrons_per_atom": 1.9, "centre_eV": -6.86, "lower_mark_eV": -8.2, "upper_mark_eV": -1.5}, "Pb 6p": {"electrons_per_atom": 1.4, "centre_eV": null, "lower_mark_eV": null, "upper_mark_eV": -1.1}, "Am 6d": {"electrons_per_atom": 1.8, "centre_eV": null, "lower_mark_eV": null, "upper_mark_eV": -1.0}, "Am 5f": {"electrons_per_atom": 6.3, "centre_eV": -0.82, "lower_mark_eV": -1.7, "upper_mark_eV": -0.3}, "Si 3p": {"electrons_per_atom": 2.2, "centre_eV": null, "lower_mark_eV": null, "upper_mark_eV": -3.1}, "S 3p": {"electrons_per_atom": 4.6, "centre_eV": -2.39, "lower_mark_eV": -5.0, "upper_mark_eV": -0.7}}, "shares_within_0.3_eV_of_the_valence_band_top_percent": {"Am 5f": 50, "S 3p": 43, "Am 6d": 3, "Pb 6s": 1, "Pb 6p": 1, "the rest": 2}, "shares_within_0.3_eV_of_the_conduction_band_bottom_percent": {"Am 5f": 75, "S 3p": 18, "Am 6d": 4, "the rest": 2}, "shares_of_the_highest_filled_state_percent": {"S 3p": 52, "Am 5f": 42, "Am 6d": 3, "the rest": 2}, "shares_of_the_lowest_empty_state_percent": {"Am 5f": 85, "S 3p": 10, "Am 6d": 2, "the rest": 2}, "other_spins_edge_below_the_valence_band_top_eV": 0.21, "other_spins_edge_above_the_conduction_band_bottom_eV": 2.62, "top_and_bottom_have_opposite_spins": false}, "ground_state": {"method": "r²SCAN", "program": "our DFT code", "energy_above_hull_meV_per_atom": 0, "magnetic_order": "ferromagnetic"}, "notes_on_the_results": {"notes": ["Part of Pb 6p lies far down, among the s bands, which pull its lower mark down to −11.4 eV, and can pull its centre too, which comes out at −3.47 eV, so neither is given as a value.", "Part of Am 6d lies far down, among the s bands, which pull its lower mark down to −12.8 eV, and can pull its centre too, which comes out at −4.78 eV, so neither is given as a value.", "Part of Si 3p lies far down, among the s bands, which pull its lower mark down to −12.5 eV, and can pull its centre too, which comes out at −6.86 eV, so neither is given as a value."]}, "run_times": {"this_property": ["Our DFT code, r²SCAN single point with density of states (26 atoms, 4×4×4 k-mesh, 448-point k-mesh for the density of states, spin-polarised): 15 min on 16 vCPUs (Intel Xeon)."]}}